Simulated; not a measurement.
{"formula": "C20H16Cl4", "space_group": "P-1", "property": "effective masses", "method": {"name": "r²SCAN+rVV10 without spin–orbit coupling or phonons, as the bare bands' conductivity masses, averaged over each edge's carriers at 300 K", "program": "The DFT code and BoltzTraP2 26.3.1"}, "notes": ["A carrier's mass is the harmonic mean over directions.", "The distance to the next band is the least at one k-point, among the states within 0.1 eV of the edge.", "A density-of-states mass gives the effective density of states at 300 K, and can lie under the conductivity mass where a band isn't parabolic.", "Coordinates of k are in the reciprocal axes of the conventional cell.", "The remaining notes are on the crystal's structure and ground state.", "In a crystal of molecules, the gap in r²SCAN+rVV10 was typically 35 to 45% narrower than by G₀W₀ in our tests."], "values": {"electron_mass_mₑ": 7.5, "electron_masses_by_direction_mₑ": {"at 22° from [1−10]": 4.6, "at 5° from [1−11]": 8.9, "at 27° from a": 14}, "electron_density_of_states_mass_mₑ": 7.4, "effective_density_of_conduction_states_at_300_K_per_cm3": 5e+20, "conduction_bottom_at": "zone-boundary point k = (0.5, 0.5, 0.5)", "distance_to_the_next_conduction_band_eV": 0.0, "hole_mass_mₑ": 8.0, "hole_masses_by_direction_mₑ": {"at 34° from the normal to the bc plane": 4.5, "at 19° from [110]": 8.7, "at 21° from [01−1]": 26}, "hole_density_of_states_mass_mₑ": 6.4, "effective_density_of_valence_states_at_300_K_per_cm3": 4e+20, "valence_top_at": "zone-boundary point k = (0.5, 0, 0)", "distance_to_the_next_valence_band_eV": 0.0}, "structure": {"cell": {"a": 6.946, "b": 8.674, "c": 14.86, "alpha": 73.01, "beta": 77.62, "gamma": 70.17}, "sites": [["C", "2i", 0.0035, 0.0548, 0.253], ["C", "2i", 0.0651, 0.0593, 0.3452], ["C", "2i", 0.088, 0.7689, 0.8109], ["C", "2i", 0.0877, 0.6227, 0.7729], ["C", "2i", 0.1158, 0.8216, 0.6059], ["C", "2i", 0.1329, 0.4058, 0.2129], ["C", "2i", 0.1835, 0.5546, 0.3268], ["C", "2i", 0.196, 0.6439, 0.6707], ["C", "2i", 0.1937, 0.4074, 0.3038], ["C", "2i", 0.2428, 0.5458, 0.4124], ["C", "2i", 0.2632, 0.2509, 0.3665], ["C", "2i", 0.2797, 0.0964, 0.3346], ["C", "2i", 0.303, 0.2737, 0.1712], ["C", "2i", 0.3094, 0.3905, 0.4754], ["C", "2i", 0.3184, 0.2433, 0.4527], ["C", "2i", 0.3713, 0.9785, 0.8963], ["C", "2i", 0.3797, 0.2981, 0.0754], ["C", "2i", 0.3821, 0.1182, 0.2334], ["C", "2i", 0.4544, 0.8252, 0.9588], ["C", "2i", 0.4593, 0.0073, 0.8012], ["H", "2i", 0.0077, 0.7607, 0.8831], ["H", "2i", 0.0729, 0.8126, 0.5416], ["H", "2i", 0.0875, 0.9323, 0.3912], ["H", "2i", 0.1125, 0.013, 0.7257], ["H", "2i", 0.1225, 0.5283, 0.1636], ["H", "2i", 0.1338, 0.9792, 0.2133], ["H", "2i", 0.1295, 0.6757, 0.2777], ["H", "2i", 0.1822, 0.5064, 0.8147], ["H", "2i", 0.1849, 0.5485, 0.6394], ["H", "2i", 0.2493, 0.752, 0.8157], ["H", "2i", 0.2406, 0.8805, 0.583], ["H", "2i", 0.2387, 0.66, 0.4297], ["H", "2i", 0.3599, 0.6177, 0.6746], ["H", "2i", 0.3573, 0.3837, 0.5415], ["H", "2i", 0.3699, 0.122, 0.5021], ["H", "2i", 0.3779, -0.0132, 0.3789], ["Cl", "2i", 0.1673, 0.1314, 0.9359], ["Cl", "2i", 0.2644, 0.4795, 0.9965], ["Cl", "2i", 0.3574, 0.7891, 0.0768], ["Cl", "2i", 0.3734, 0.205, 0.7272]], "relaxed_in": "r²SCAN+rVV10", "starting_structure": "a measured one from the Crystallography Open Database"}, "ground_state": {"method": "r²SCAN+rVV10", "program": "dft", "energy_above_hull_meV_per_atom": 162, "magnetic_order": "none"}, "notes_on_the_results": {"on_the_method": {"known_error": "We have no test on crystals of molecules or on bands as narrow as its electrons' and holes', whose masses depend strongly on the functional, and whose real carriers often hop as small polarons."}}, "run_times": {"this_property": ["r²SCAN+rVV10 single point with band energies, 5 runs (80 atoms, 18 k-points): from 32 s (bands at 42 k-points) to 2.5 min (bands at 320 k-points) on 16 vCPUs (Intel Xeon), summing to 8.2 min.", "BoltzTraP2, band interpolation and Boltzmann transport (80 atoms, 13 bands, 379 irreducible k-points): 7 s on 4 vCPUs (AMD EPYC).", "Together these used 2.2 vCPU-hours."]}}